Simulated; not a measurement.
{"formula": "LiCdPO4", "space_group": "Pna2_1", "property": "relaxed structure and formation energy", "method": {"name": "r²SCAN", "program": "dft", "known_error": "On oxides and halides in our tests, it missed measured formation enthalpies by 0.07 eV per atom and volumes by 1% on average. Its competing phases and elements may have used any of our builds. Put on one zero, their energies agreed within 0.13 meV per atom in nine of ten, but about one magnetic run in fifty ended in another state."}, "notes": ["A learned potential took the relaxation's first steps, and DFT finished it. No distortion of lower symmetry was looked for, except any that an order of spins or orbitals brings, so the crystal may be unstable against one.", "The hull is built from a list of measured and predicted phases of these elements, in the same method. Most of those were relaxed by a learned potential and then loosely by DFT, which in a few left the potential's cell as it was.", "A label such as O1 counts that element's sites, in the structure's order.", "The formation energy is relative to bcc Li, hcp Cd, black P (measured enthalpies usually start from red P or else from white P, which lies higher) and O₂ molecules.", "The gap in r²SCAN is typically 20 to 30% too narrow, by our tests."], "caution": "Some of these results are doubtful; see the notes after them.", "structure": {"cell": {"a": 10.711, "b": 4.8, "c": 6.305}, "sites": [["Li", "4a", 0.0066, 0.0278, 0], ["Cd", "4a", 0.2166, 0.5489, 0.2638], ["P", "4a", 0.0874, 0.6082, 0.7682], ["O", "4a", 0.0462, 0.2706, 0.2658], ["O", "4a", 0.0917, 0.291, 0.7742], ["O", "4a", 0.1541, 0.7445, 0.9621], ["O", "4a", 0.1542, 0.7349, 0.5707]], "relaxed_in": "r²SCAN", "before_relaxation": {"source": "a measured one from the Crystallography Open Database", "space_group": "Pna2_1", "cell": {"a": 10.713, "b": 4.801, "c": 6.284}, "sites": [["Li", "4a", 0.0024, 0.0137, 0], ["Cd", "4a", 0.2156, 0.545, 0.2548], ["P", "4a", 0.0893, 0.6046, 0.7573], ["O", "4a", 0.044, 0.2747, 0.2566], ["O", "4a", 0.0933, 0.2886, 0.7539], ["O", "4a", 0.1525, 0.7464, 0.9492], ["O", "4a", 0.1586, 0.7249, 0.5577]]}}, "values": {"formation_energy_eV_per_atom": -2.253, "energy_above_hull_meV_per_atom": 0, "cohesive_energy_eV_per_atom": 4.74, "band_gap_eV": 4.07, "gap_is_direct": true, "least_direct_gap_eV": 4.07, "density_g_per_cm3": 4.39, "volume_Å3_per_atom": 11.58, "magnetic_order": "none", "dimensions_of_bonding": 3, "is_polar": true, "nearest_neighbours_Å": {"P–O": 1.52, "Li–O": 2.08, "Cd–O": 2.22}, "neighbours": {"Li": "6 O (5 at 2.08 to 2.13 and 1 at 2.54 Å) [LiO₆ octahedron, uneven bonds, angles 72 to 107°]", "Cd": "6 O at 2.22 to 2.38 Å [CdO₆ octahedron, angles 63 to 119°]", "P": "4 O (1 at 1.52, 1 at 1.54 and 2 at 1.56 Å)", "O1": "1 P at 1.54 Å, 2 Li at 2.08 and 2.13 Å and 1 Cd at 2.26 Å", "O2": "1 P at 1.52 Å, 2 Li at 2.11 and 2.54 Å and 1 Cd at 2.36 Å", "O3 and O4": "1 P at 1.56 Å, 1 Li at 2.10 to 2.11 Å and 2 Cd at 2.22 to 2.38 Å"}, "shortest_distances_of_other_pairs_Å": {"Li–P": 2.63, "Li–Li": 3.17, "Li–Cd": 3.32}, "lowest_mixture_of_other_formulas": [{"formula": "Cd3(PO4)2", "space_group": "P2_1/c", "share_of_atoms": 0.619, "formation_energy_eV_per_atom": -2.045, "structure_is_from": "the Materials Project"}, {"formula": "Li3PO4", "space_group": "Pmn2_1", "share_of_atoms": 0.381, "formation_energy_eV_per_atom": -2.588, "structure_is_from": "the Materials Project"}], "energy_above_that_mixture_meV_per_atom": -1}, "measured": ["Measured at an unlisted temperature: a = 10.713 Å, b = 4.801 Å and c = 6.284 Å (Acta Crystallographica C 44, 1357, 1988; COD 2020182). The relaxed volume is 0.3% larger. In the measured cell, the relaxed fractional coordinates put every atom within 0.11 Å of its measured place.", "Measured: volume 11.54 Å³/atom (diffraction)."], "notes_on_the_results": {"notes": ["Through its 6 O, Li shares edges with 2 Li, 2 Cd and 2 P, and corners with 4 Cd and 2 P. Through its 6 O, Cd shares edges with 2 Li and 1 P, and corners with 4 Li, 4 Cd (Cd–O–Cd 121 to 122°) and 4 P. Through its 4 O, P shares edges with 2 Li and 1 Cd, and corners with 2 Li and 4 Cd.", "Another structure of this formula, one from the Materials Project in space group Pnma, is level with the crystal, and has nearly the same volume.", "The relaxed crystal is itself among the listed phases, one from the Materials Project, and the Materials Project or the COD lists a sample in its space group.", "No moments survive from a start with parallel spins.", "The band gap is direct, at Γ. The valence bands are as high at the zone-boundary point k = (0, 0.5, 0.5), to within 0.01 eV. Here k is in the reciprocal axes of the conventional cell."]}, "run_times": {"relaxation_and_ground_state": ["r²SCAN single point (28 atoms, 36 k-points, spin-polarised): 40 s on 4 vCPUs (AMD EPYC).", "r²SCAN single point (28 atoms, 120 k-points): 15 s on 16 vCPUs (AMD EPYC).", "r²SCAN relaxation (28 atoms, 36 k-points, 8 steps): 21 s on 16 vCPUs (AMD EPYC).", "r²SCAN single point with band energies (28 atoms, 36 k-points, bands at 67 k-points): 25 s on 16 vCPUs (AMD EPYC).", "r²SCAN single point with band energies (28 atoms, 36 k-points, bands at 15 k-points): 30 s on 4 vCPUs (AMD EPYC).", "Together these used 21 vCPU-minutes."]}}